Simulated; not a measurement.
{"formula": "MgO", "space_group": "P6_3mc", "property": "electric field gradients and quadrupole couplings", "method": {"name": "r²SCAN", "program": "dft", "known_error": "In our tests on 74 crystals, 83 quadrupole couplings of various elements lay typically 10% from the measured ones, and within 25% four times in five, though small ones can be far off."}, "notes": ["The gradients are for atoms at rest. Vzz is the tensor's principal value of largest size. A coupling is the size of eQVzz/h, for the isotope's tabulated quadrupole moment Q (Stone, IAEA, INDC(NDS)-0833, 2021). A site's number counts its element's sites in the structure's order.", "The remaining notes are on the crystal's structure and ground state.", "The gap in r²SCAN is typically 20 to 30% too narrow, by our tests."], "structure": {"cell": {"a": 3.247, "c": 10.397}, "sites": [["Mg", "2a", 0, 0, 0], ["Mg", "2b", "1/3", "2/3", 0.2486], ["O", "2a", 0, 0, 0.3087], ["O", "2b", "1/3", "2/3", 0.0591]], "relaxed_in": "r²SCAN", "starting_structure": "a calculated one from the Alexandria database"}, "values": {"sites": {"Mg1": {"Vzz_1e21_V_per_m2": 0.33, "asymmetry": 0.0, "Vzz_axis": "along c (towards a neighbouring O)", "isotope": "25Mg", "quadrupole_coupling_size_MHz": 1.61, "highest_NQR_line_MHz": 0.483}, "Mg2": {"Vzz_1e21_V_per_m2": 0.117, "asymmetry": 0.0, "Vzz_axis": "along c (towards a neighbouring O)", "isotope": "25Mg", "quadrupole_coupling_size_MHz": 0.563, "highest_NQR_line_MHz": 0.169}, "O1": {"Vzz_1e21_V_per_m2": 0.24, "asymmetry": 0.0, "isotope": "17O", "quadrupole_coupling_size_MHz": 0.147, "highest_NQR_line_MHz": 0.044}, "O2": {"Vzz_1e21_V_per_m2": -0.35, "asymmetry": 0.0, "isotope": "17O", "quadrupole_coupling_size_MHz": 0.218, "highest_NQR_line_MHz": 0.065}}}, "ground_state": {"method": "r²SCAN", "program": "dft", "energy_above_hull_meV_per_atom": 135, "magnetic_order": "none"}, "notes_on_the_results": {"notes": ["The remaining notes are on the crystal's structure and ground state.", "The crystal lies 135 meV per atom above another structure of this formula, a measured one (COD 9006768) in space group Fm-3m."]}, "run_times": {"this_property": ["r²SCAN single point with electric field gradients (8 atoms, 576 k-points): 8 s on 4 vCPUs (Intel Xeon)."]}}